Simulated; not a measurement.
{"formula": "C14H10O6U", "space_group": "C2/m", "property": "effective masses", "method": {"name": "r²SCAN+rVV10 without spin–orbit coupling or phonons, as the bare bands' conductivity masses, averaged over each edge's carriers at 300 K", "program": "The DFT code and BoltzTraP2 26.3.1"}, "notes": ["A carrier's mass is the harmonic mean over directions.", "The distance to the next band is the least at one k-point, among the states within 0.1 eV of the edge.", "A density-of-states mass gives the effective density of states at 300 K, and can lie under the conductivity mass where a band isn't parabolic.", "Values are capped at 50 mₑ. A heavier mass is only rough, and the interpolation's noise can make it far too light.", "In reality an actinide's 5f bands are much changed by spin–orbit coupling and by correlation, which are left out, so the figures for any edge that is made of them are only a rough guide.", "Coordinates of k are in the reciprocal axes of the conventional cell.", "The remaining notes are on the crystal's structure and ground state.", "The gap in r²SCAN+rVV10 is typically 20 to 30% too narrow, by our tests.", "With spin–orbit coupling a gap in r²SCAN+rVV10 is usually too narrow, so it needn't be nearer the real one than the gap without."], "caution": "Some of these results are doubtful; see the notes after them.", "structure": {"cell": {"a": 7.046, "b": 17.527, "c": 5.348, "beta": 98.43}, "sites": [["U", "2a", 0, 0, 0], ["H", "4h", 0, 0.431, 0.5], ["H", "8j", 0.1347, 0.2186, 0.8842], ["H", "8j", 0.1372, 0.3608, 0.8844], ["C", "4h", 0, 0.1262, 0.5], ["C", "4h", 0, 0.2105, 0.5], ["C", "4h", 0, 0.3692, 0.5], ["C", "8j", 0.0762, 0.2504, 0.7173], ["C", "8j", 0.0772, 0.3295, 0.7167], ["O", "4i", 0.2492, 0, 0.1166], ["O", "8j", 0.0492, 0.0914, 0.707]], "relaxed_in": "r²SCAN+rVV10", "starting_structure": "a measured one from the Crystallography Open Database"}, "values": {"electron_mass_mₑ": 36, "electron_masses_by_direction_mₑ": {"along c": 14, "along b": "over 50", "normal to the bc plane": "over 50"}, "electron_density_of_states_mass_mₑ": 22, "effective_density_of_conduction_states_at_300_K_per_cm3": 2.6e+21, "conduction_bottom_at": "near k = (0.15, 0.03, −0.51)", "distance_to_the_next_conduction_band_eV": 0.0, "hole_mass_mₑ": 3.2, "hole_masses_by_direction_mₑ": {"normal to the ab plane": 1.4, "along a": 4.8, "along b": "over 50"}, "hole_density_of_states_mass_mₑ": 7.0, "effective_density_of_valence_states_at_300_K_per_cm3": 4.6e+20, "valence_top_at": "near k = (0.18, 1, 0.48)", "distance_to_the_next_valence_band_eV": 0.09}, "ground_state": {"method": "r²SCAN+rVV10", "program": "dft", "energy_above_hull_meV_per_atom": 181, "magnetic_order": "none"}, "notes_on_the_results": {"notes": ["Electrons, whose edge lies at a point near k = (0.15, 0.03, −0.51): 14.0 mₑ along c, 99 along b and 540 normal to the bc plane, with a harmonic mean of 36.0. Their density-of-states mass, with all bands and valleys, is 22.1 mₑ. At the edge's own wavevector, the next band lies 0.03 eV higher. Among the states within 0.1 eV of the edge, that vertical distance falls to zero.", "The valence band comes within 0.02 eV of its top at a point near k = (0.15, 0.03, −0.51) too.", "Holes, whose edge lies at a point near k = (0.18, 1, 0.48): 1.35 mₑ normal to the ab plane, 4.80 along a and 2800 along b, with a harmonic mean of 3.16. Their band comes within 0.02 eV of that edge at a point near k = (0.15, 0.03, −0.51), where the gap counts as direct. Their density-of-states mass, with all bands and valleys, is 6.97 mₑ. At the edge's own wavevector, the next band lies 0.41 eV lower. Among the states within 0.1 eV of the edge, that vertical distance falls to about 0.09 eV.", "The remaining notes are on the crystal's structure and ground state.", "Its volume ends 7% smaller and its cell's a ends 8% shorter than in the measured structure from which it began. The calculation leaves out thermal and zero-point expansion."], "on_the_method": {"known_error": "We have no test on bands as narrow as its electrons' and holes', whose masses depend strongly on the functional, and whose real carriers often hop as small polarons."}}, "run_times": {"this_property": ["r²SCAN+rVV10 single point with band energies, 6 runs (31 atoms, 32 k-points): from 11 s (bands at 54 k-points) to 29 s (bands at 320 k-points) on 16 vCPUs (AMD EPYC), summing to 2.2 min.", "BoltzTraP2, band interpolation and Boltzmann transport (31 atoms, 6 bands, 471 irreducible k-points): 7 s on 4 vCPUs (AMD EPYC).", "Together these used 36 vCPU-minutes."]}}